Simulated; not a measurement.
{"series": "The ions of PtCl2(CO)ₙ, in the gas", "what_changes": "the number of CO ligands, n", "about": "These values are gathered from the members' own records, and the series may have further members that aren't given here. A pair of members is compared in the methods that have both. The methods disagree on it if two put it in opposite orders, each by more than any stated margin, and it's otherwise too close to tell if one is within that margin. Signs are counted likewise. A percentage is null where the mean size is within the margin. Agreement between methods doesn't show that they're right.", "quantities": [{"quantity": "the vertical ionisation energy, in eV", "methods_and_checks": ["Single points in PySCF, in a triple-zeta basis with diffuse functions (quadruple zeta for CCSD(T)), on ωB97X-D3(BJ) structures, with a shared spin–orbit shift and, unless the value is vertical, zero-point energy. A member may never have been made. The check that follows covers only the members that are marked as within it. On 24 measured vertical ionisation energies of transition metals' compounds (d⁰ and d¹⁰ halides and oxides, metallocenes and two carbonyls), ωB97M-V is off by a mean of 0.22 eV (2.3%), which passes the limit of 5% that was set beforehand, as do its trends."], "members": [{"member": "PtCl2", "ωB97M-V": 10.59, "PBE0-D3(BJ)": 10.42, "r²SCAN-D4": 10.46, "B2GP-PLYP-D3(BJ)": 10.43, "CCSD(T)": 10.64}, {"member": "PtCl2(CO)", "ωB97M-V": 10.06, "PBE0-D3(BJ)": 9.82, "r²SCAN-D4": 9.6, "B2GP-PLYP-D3(BJ)": 9.86, "CCSD(T)": 9.99}, {"member": "PtCl2(CO)2", "ωB97M-V": 10.23, "PBE0-D3(BJ)": 10.03, "r²SCAN-D4": 9.91, "B2GP-PLYP-D3(BJ)": 10.15, "CCSD(T)": 10.25}], "agreement": {"margin": 0.05, "all methods": {"on_each_member's_sign": {"agree": 3, "disagree": 0}, "on_each_pair's_order": {"agree": 3, "disagree": 0}}, "PBE0-D3(BJ) against ωB97M-V": {"on_each_member's_sign": {"agree": 3, "disagree": 0}, "on_each_pair's_order": {"agree": 3, "disagree": 0}, "mean_difference": -0.203, "mean_absolute_difference_as_percent_of_the_mean_size": 2.0, "mean_absolute_difference_in_changes_between_members_as_percent_of_their_mean_size": 13.2}, "r²SCAN-D4 against ωB97M-V": {"on_each_member's_sign": {"agree": 3, "disagree": 0}, "on_each_pair's_order": {"agree": 3, "disagree": 0}, "mean_difference": -0.303, "mean_absolute_difference_as_percent_of_the_mean_size": 2.9, "mean_absolute_difference_in_changes_between_members_as_percent_of_their_mean_size": 62.3}, "B2GP-PLYP-D3(BJ) against ωB97M-V": {"on_each_member's_sign": {"agree": 3, "disagree": 0}, "on_each_pair's_order": {"agree": 3, "disagree": 0}, "mean_difference": -0.147, "mean_absolute_difference_as_percent_of_the_mean_size": 1.4, "mean_absolute_difference_in_changes_between_members_as_percent_of_their_mean_size": 22.6}, "CCSD(T) against ωB97M-V": {"on_each_member's_sign": {"agree": 3, "disagree": 0}, "on_each_pair's_order": {"agree": 3, "disagree": 0}, "mean_difference": 0.0, "mean_absolute_difference_as_percent_of_the_mean_size": 0.5, "mean_absolute_difference_in_changes_between_members_as_percent_of_their_mean_size": 22.6}}}, {"quantity": "the adiabatic ionisation energy, in eV", "methods_and_checks": ["Single points in PySCF, in a triple-zeta basis with diffuse functions (quadruple zeta for CCSD(T)), on ωB97X-D3(BJ) structures, with a shared spin–orbit shift and, unless the value is vertical, zero-point energy. A member may never have been made. Each ion has the lowest form that any start reached. Other isomers weren't searched for, and may lie lower. The check that follows covers only the members that are marked as within it. On 23 measured adiabatic ionisation energies of transition metals' compounds (small oxides, carbonyls, Cp compounds and three monofluorides), ωB97M-V is off by a mean of 0.22 eV (2.9%), which passes the limit of 5% that was set beforehand, as do its trends."], "members": [{"member": "PtCl2", "ωB97M-V": 10.56, "PBE0-D3(BJ)": 10.39, "r²SCAN-D4": 10.44, "B2GP-PLYP-D3(BJ)": 10.41, "CCSD(T)": 10.62}, {"member": "PtCl2(CO)", "ωB97M-V": 9.89, "PBE0-D3(BJ)": 9.71, "r²SCAN-D4": 9.56, "B2GP-PLYP-D3(BJ)": 9.78, "CCSD(T)": 9.87}, {"member": "PtCl2(CO)2", "ωB97M-V": 9.71, "PBE0-D3(BJ)": 9.65, "r²SCAN-D4": 9.64, "B2GP-PLYP-D3(BJ)": 9.71, "CCSD(T)": 9.75}], "agreement": {"margin": 0.05, "all methods": {"on_each_member's_sign": {"agree": 3, "disagree": 0}, "on_each_pair's_order": {"agree": 2, "disagree": 1}}, "PBE0-D3(BJ) against ωB97M-V": {"on_each_member's_sign": {"agree": 3, "disagree": 0}, "on_each_pair's_order": {"agree": 3, "disagree": 0}, "mean_difference": -0.137, "mean_absolute_difference_as_percent_of_the_mean_size": 1.4, "mean_absolute_difference_in_changes_between_members_as_percent_of_their_mean_size": 14.1}, "r²SCAN-D4 against ωB97M-V": {"on_each_member's_sign": {"agree": 3, "disagree": 0}, "on_each_pair's_order": {"agree": 2, "disagree": 1}, "mean_difference": -0.173, "mean_absolute_difference_as_percent_of_the_mean_size": 1.7, "mean_absolute_difference_in_changes_between_members_as_percent_of_their_mean_size": 30.6}, "B2GP-PLYP-D3(BJ) against ωB97M-V": {"on_each_member's_sign": {"agree": 3, "disagree": 0}, "on_each_pair's_order": {"agree": 3, "disagree": 0}, "mean_difference": -0.0867, "mean_absolute_difference_as_percent_of_the_mean_size": 0.9, "mean_absolute_difference_in_changes_between_members_as_percent_of_their_mean_size": 17.6}, "CCSD(T) against ωB97M-V": {"on_each_member's_sign": {"agree": 3, "disagree": 0}, "on_each_pair's_order": {"agree": 3, "disagree": 0}, "mean_difference": 0.0267, "mean_absolute_difference_as_percent_of_the_mean_size": 0.4, "mean_absolute_difference_in_changes_between_members_as_percent_of_their_mean_size": 9.4}}}, {"quantity": "the adiabatic electron affinity, in eV", "methods_and_checks": ["Single points in PySCF, in a triple-zeta basis with diffuse functions (quadruple zeta for CCSD(T)), on ωB97X-D3(BJ) structures, with a shared spin–orbit shift and, unless the value is vertical, zero-point energy. A member may never have been made. Each ion has the lowest form that any start reached. Other isomers weren't searched for, and may lie lower. The check that follows covers only the members that are marked as within it. On 36 measured adiabatic electron affinities of transition metals' compounds (mostly oxides and carbonyls, with only two halides), ωB97M-V is off by a mean of 0.20 eV (9.8%), which passes the limit of 12% that was set beforehand, as do its trends."], "members": [{"member": "PtCl2", "ωB97M-V": 3.62, "PBE0-D3(BJ)": 3.41, "r²SCAN-D4": 3.23, "B2GP-PLYP-D3(BJ)": 3.58, "CCSD(T)": 3.59}, {"member": "PtCl2(CO)", "ωB97M-V": 3.18, "PBE0-D3(BJ)": 3.14, "r²SCAN-D4": 3.19, "B2GP-PLYP-D3(BJ)": 3.21, "CCSD(T)": 3.18}, {"member": "PtCl2(CO)2", "ωB97M-V": 1.79, "PBE0-D3(BJ)": 1.89, "r²SCAN-D4": 1.98, "B2GP-PLYP-D3(BJ)": 1.81, "CCSD(T)": 1.78}], "agreement": {"margin": 0.05, "all methods": {"on_each_member's_sign": {"agree": 3, "disagree": 0}, "on_each_pair's_order": {"agree": 2, "disagree": 0, "too_close_to_tell": 1}}, "PBE0-D3(BJ) against ωB97M-V": {"on_each_member's_sign": {"agree": 3, "disagree": 0}, "on_each_pair's_order": {"agree": 3, "disagree": 0}, "mean_difference": -0.05, "mean_absolute_difference_as_percent_of_the_mean_size": 4.1, "mean_absolute_difference_in_changes_between_members_as_percent_of_their_mean_size": 16.9}, "r²SCAN-D4 against ωB97M-V": {"on_each_member's_sign": {"agree": 3, "disagree": 0}, "on_each_pair's_order": {"agree": 2, "disagree": 0, "too_close_to_tell": 1}, "mean_difference": -0.0633, "mean_absolute_difference_as_percent_of_the_mean_size": 6.9, "mean_absolute_difference_in_changes_between_members_as_percent_of_their_mean_size": 31.7}, "B2GP-PLYP-D3(BJ) against ωB97M-V": {"on_each_member's_sign": {"agree": 3, "disagree": 0}, "on_each_pair's_order": {"agree": 3, "disagree": 0}, "mean_difference": 0.00333, "mean_absolute_difference_as_percent_of_the_mean_size": 1.0, "mean_absolute_difference_in_changes_between_members_as_percent_of_their_mean_size": 3.8}, "CCSD(T) against ωB97M-V": {"on_each_member's_sign": {"agree": 3, "disagree": 0}, "on_each_pair's_order": {"agree": 3, "disagree": 0}, "mean_difference": -0.0133, "mean_absolute_difference_as_percent_of_the_mean_size": 0.5, "mean_absolute_difference_in_changes_between_members_as_percent_of_their_mean_size": 1.6}}}, {"quantity": "the peak of the total cross section for ionisation by electrons, in Å²", "methods_and_checks": ["The binary-encounter-Bethe (BEB) model, on PySCF's Hartree–Fock orbitals with its threshold moved to DFT's ionisation energy, or on G₀W₀'s levels from ωB97X-D3(BJ). Both have core potentials beyond Ne. On 1 measured peak cross section of a transition metal's compound, BEB on Hartree–Fock's levels is off by 0.30 Å² (2.0%), but that is too few to judge."], "members": [{"member": "PtCl2", "BEB on Hartree–Fock's levels": 10.7, "BEB on G₀W₀'s levels": 12.8}, {"member": "PtCl2(CO)", "BEB on Hartree–Fock's levels": 13.4, "BEB on G₀W₀'s levels": 15.6}, {"member": "PtCl2(CO)2", "BEB on Hartree–Fock's levels": 15.8, "BEB on G₀W₀'s levels": 18.6}], "agreement": {"BEB on G₀W₀'s levels against BEB on Hartree–Fock's levels": {"on_each_member's_sign": {"agree": 3, "disagree": 0}, "on_each_pair's_order": {"agree": 3, "disagree": 0}, "mean_difference": 2.37, "mean_absolute_difference_as_percent_of_the_mean_size": 17.8, "mean_absolute_difference_in_changes_between_members_as_percent_of_their_mean_size": 13.7}}}, {"quantity": "the mean static electronic polarisability, in Å³", "methods_and_checks": ["ωB97M-V without its VV10 term, in PySCF, with all electrons in x2c-TZVPPall and diffuse functions. The polarisability is the electronic part alone, from the dipole in small static fields. The check that follows covers only the members that are marked as within it. On 16 measured polarisabilities (of hydrides, halides, three metallocenes and OsO4), ωB97M-V is off by a mean of 0.31 Å³ (3.6%), which passes the limit of 6% that was set beforehand, as do its trends."], "members": [{"member": "PtCl2", "ωB97M-V": 10.4}, {"member": "PtCl2(CO)", "ωB97M-V": 12.0}, {"member": "PtCl2(CO)2", "ωB97M-V": 13.9}]}]}